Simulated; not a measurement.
{"formula": "SrHfTe3", "space_group": "Pnma", "property": "orbital make-up of the electronic states", "method": {"name": "r²SCAN+rVV10, with Löwdin's projections of the states", "program": "our DFT code", "known_error": "In our tests on 61 crystals, our DFT code and VASP agreed within 0.05 eV on a centre and 1 point on a share nine times in ten, but another choice of orbitals often changes a share by 10 to 60% of itself, and typically moves a centre by 0.1 eV, or by 0.3 for an early metal's d and 0.7 for a metal's p."}, "notes": ["Our DFT code projects the states on free atoms' orbitals, made orthogonal by Löwdin's method, and our own script averages over energy, so counts and shares are approximate.", "A shell's centre is the mean energy of the middle 80% of its filled states, over all its element's atoms, and its marks are the means around their 10% and 90% points. Its count includes its share of the bonds, so a formally empty shell has one too.", "Energies are from the Fermi level, and states are counted down to −17 eV. A shell may have gaps between its marks, so its centre is a mean and needn't be a level. Weight in a distant band can pull a mark far out, and the centre too.", "Densities of states are of both spins, and are converged to about 5%, except beside narrow peaks and in dips. Those at the Fermi level are averaged over about 0.1 eV, so beside a steep edge they take in its tail.", "The rest of the states lies in shells that aren't named, such as most elements' outer s, or in no orbital, as between the atoms. Most metals' empty p shells aren't projected on, so their neighbours' counts and shares take in part of that weight.", "The empty d shell of Sr is projected on for the shares, and not for the counts.", "The d shell of Sr is wide enough to take in part of the neighbours' states, so its weight at the Fermi level can be too high.", "These states are calculated without spin–orbit coupling, which would split Hf 5d and Te 5p.", "The remaining notes are on the crystal's structure and ground state.", "The ground state's band edges weren't searched for again with spin–orbit coupling, so its gap with that may be too wide. The ground state's two gaps alone don't show whether spin–orbit coupling has inverted the bands."], "caution": "The crystal's structure or ground state is in some doubt; see the notes after the results.", "structure": {"cell": {"a": 9.683, "b": 4.201, "c": 15.567}, "sites": [["Sr", "4c", 0.0547, 0.25, 0.1772], ["Hf", "4c", 0.3327, 0.25, 0.9451], ["Te", "4c", 0.2136, 0.25, 0.7811], ["Te", "4c", 0.3415, 0.25, 0.5125], ["Te", "4c", 0.4795, 0.25, 0.1085]], "relaxed_in": "r²SCAN+rVV10", "starting_structure": "a calculated one from the Alexandria database"}, "values": {"filled_shells": {"Hf 5d": {"electrons_per_atom": 2.7, "centre_eV": null, "lower_mark_eV": null, "upper_mark_eV": -1.5}, "Te 5s": {"electrons_per_atom": 1.8, "centre_eV": -11.17, "lower_mark_eV": -11.9, "upper_mark_eV": -9.3}, "Te 5p": {"electrons_per_atom": 4.8, "centre_eV": -2.75, "lower_mark_eV": -4.5, "upper_mark_eV": -1.2}}, "states_at_the_fermi_level_per_eV_per_atom": 0.026, "mean_states_per_eV_per_atom_in_ranges_from_the_fermi_level": {"−1.5 to 0 eV": 0.37, "−0.3 to 0 eV": 0.047, "0 to 0.3 eV": 0.064, "0 to 1.5 eV": 0.33}, "shares_at_the_fermi_level_percent": {"Te 5p": 49, "Hf 5d": 37, "Sr 4d": 8, "Te 5s": 1, "the rest": 5}, "states_at_the_fermi_level_per_eV_per_atom_of_its_element": {"Sr 4d": 0.01, "Hf 5d": 0.048, "Te 5s": 0.0, "Te 5p": 0.021}}, "ground_state": {"method": "r²SCAN+rVV10", "program": "our DFT code", "energy_above_hull_meV_per_atom": 55, "magnetic_order": "none"}, "notes_on_the_results": {"notes": ["Part of Hf 5d lies far down, among the s bands, which pull its lower mark down to −9.0 eV, and can pull its centre too, which comes out at −3.39 eV, so neither is given as a value.", "Within 1.5 eV of the Fermi level the density of states, per eV and atom and averaged over about 0.1 eV, is highest (0.97) at the upper end of that range. Within 1.5 eV of the Fermi level it is lowest (0.025) at −0.05 eV.", "The remaining notes are on the crystal's structure and ground state.", "The ground state's bands, in r²SCAN+rVV10, touch or overlap only slightly, and that functional can close a real gap."]}, "run_times": {"this_property": ["Our DFT code, r²SCAN+rVV10 single point with density of states, 2 runs (20 atoms, 63 k-points, 560-point k-mesh for the density of states): 2.3 to 3.8 min each on 16 vCPUs (Intel Xeon).", "Of these, the runs added for the analysis of the shells (methods run: r²SCAN+rVV10) used 61 vCPU-minutes.", "Of these, the runs added for the analysis of the Fermi level (methods run: r²SCAN+rVV10) used 37 vCPU-minutes.", "A calculation may also rest on runs that weren't added for it."]}}